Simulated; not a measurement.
{"formula": "KTaS5", "space_group": "P2_1/c", "property": "point defect", "of": {"defect": "Se on S's site", "site": ["S", "4e", 0.4453, 0.083, 0.0538]}, "method": {"name": "r²SCAN supercell at one k-point, searched from several starting structures in PBEsol, corrected for its size, and set against HSE06's band edges", "program": "VASP 6.6.1, with our DFT code for the band edges and the permittivity, and pydefect 0.10.1 for the correction", "known_error": "This sort of defect wasn't checked systematically, but donors' levels deeper than 0.1 eV were 0.4 eV from measured ones on average, and anion vacancies' 0.6 eV, and localised holes were up to 0.8 eV too deep; formation energies were 0.5 eV off for Schottky and Frenkel pairs, nearly all in halides, and a like calculation of neutral oxygen vacancies was 0.8 eV off."}, "notes": ["The remaining notes are on the crystal's structure and ground state.", "The gap in r²SCAN is typically 20 to 30% too narrow, by our tests."], "caution": "Some of these results are doubtful; see the notes after them.", "values": {"host_band_gap_eV": 2.42, "stable_charges": [1, 0], "further_charges_may_be_stable": true, "transition_levels": [{"charges": "+1/0", "above_valence_band_eV": 0.12, "below_conduction_band_eV": 2.3}], "formation_energy_with_fermi_level_at_valence_band_top_eV": {"+1": 0.01, "0": 0.13}, "formation_energy_with_fermi_level_in_mid_gap_eV": 0.13, "growth_for_these_energies": {"favours_the_defect": "most", "chemical_potentials_from_elements_at_0_K_eV": {"Se": 0.0, "S": -0.05}, "in_equilibrium_with": ["elemental Se", "solid KTaS₃ from Alexandria"]}, "unpaired_electrons": {"+1": 1, "0": 0}}, "structure": {"cell": {"a": 15.388, "b": 6.466, "c": 15.615, "beta": 120.47}, "sites": [["K", "4e", 0.1493, 0.1392, 0.0852], ["K", "4e", 0.3496, 0.6371, 0.9323], ["Ta", "4e", 0.0362, 0.0659, 0.7444], ["Ta", "4e", 0.4649, 0.5815, 0.7084], ["S", "4e", 0.0402, 0.6508, 0.3775], ["S", "4e", 0.0572, 0.5966, 0.1094], ["S", "4e", 0.1112, 0.7308, 0.7378], ["S", "4e", 0.1237, 0.1622, 0.3751], ["S", "4e", 0.2046, 0.2167, 0.8128], ["S", "4e", 0.297, 0.7385, 0.6056], ["S", "4e", 0.3754, 0.6464, 0.2496], ["S", "4e", 0.3885, 0.2471, 0.6263], ["S", "4e", 0.4453, 0.083, 0.0538], ["S", "4e", 0.4594, 0.1342, 0.3372]], "relaxed_in": "r²SCAN", "starting_structure": "a measured one from the Crystallography Open Database"}, "ground_state": {"method": "r²SCAN", "program": "our DFT code", "energy_above_hull_meV_per_atom": 0, "magnetic_order": "none"}, "notes_on_the_results": {"notes": ["Charges from +2 to −2 were calculated, in a supercell of 112 atoms whose images lie 12.9 Å apart. There, at one mean-value k-point, away from Γ, VASP relaxed 18 defect structures with PBEsol, and then, with r²SCAN, the best at each charge that the defect held. A relaxation stops, often at its first step in the second functional, once it is predicted to gain under 4 meV more in the first or 8 meV in the second, and that gain is counted. One that runs out of steps may have up to 50 meV left. The size correction (after Kumagai and Oba) uses a static permittivity taken as 6.7 to 13.0 by axis. In our DFT code's perturbation theory with r²SCAN a polar vibration is too near zero in frequency to fix the permittivity, and that vibration is taken as real and very soft. Of three sites it is on the one that is lowest at a charge of 0, by 0.05 and 0.10 eV in PBEsol. Its other charges were started only there, and on another site its levels may differ. Of the ten sites that S has, only three were calculated.", "Aligned by the mean electrostatic potential, HSE06's valence-band top lies 0.37 eV below r²SCAN's, and its conduction-band bottom 0.26 eV above r²SCAN's, whose gap is 1.79 eV with the supercell's settings. These values leave out spin–orbit coupling, which hardly changes the ground state's gap. Unless it is said below, a deep level stays put while those edges move, so its depth changes by that edge's shift.", "At the level (+1/0) the hole is localised on and around one S (one with 2 K and 2 Ta neighbours). Its energy is taken from the orbital that it empties, in the distorted cell with that orbital filled, since r²SCAN would spread it out, and moves with the valence-band top from r²SCAN to HSE06. In our tests holes that spread this far over their neighbours came out 0.2 to 0.3 eV too deep in a cell of the usual size.", "At a charge of 0, it has 1 S at 2.22 Å and 1 Ta at 2.66 Å, where S had 1 S at 2.06 Å and 1 Ta at 2.51 Å. At a charge of −2, it has 2 S at 2.37 to 2.69 Å and 1 Ta at 2.78 Å, where S had 1 S at 2.06 Å and 1 Ta at 2.51 Å, and lies 0.5 Å off the site. At a charge of +1 the defect has the localised hole. 21% of its orbital is on one S, with 26% in all on three more S, up to 5.1 Å away. The first S's 2 bonds to Ta, of 2.48 Å, change by between −0.01 and +0.04 Å, and its 2 bonds to K, of 3.27 to 3.34 Å, lengthen by 0.09 Å.", "The following capture's numbers are only for information, and aren't settled, since the energy of one of its two charges isn't. At a charge of −2 the defect can capture a hole from the valence-band top, which frees 2.12 eV. The atoms then move, by 5.3 amu^½ Å in mass-weighted distance, and give 0.57 eV to phonons, so the emission peaks at 1.56 eV. Of that relaxation, 0.10 eV is the correction for the cell's size, mostly for the ions' polarisation beyond it. The motion and its forces are only those within the cell. By the forces that set off that motion, the phonons' mean energy is 20 meV, and so the Huang–Rhys factor is 28. That makes the band 0.25 eV wide at half its height in the cold, and 0.41 eV at 300 K. The two states' parabolas cross 1.1 eV up, which is the classical barrier to capture without light. Any error in HSE06's gap passes into these energies. This capture is at the level (−1/−2), 2.12 eV above the valence-band top and 0.30 eV below the conduction-band bottom. That isn't among the levels above, since the state at a charge of −1 misses being stable by 0.06 eV where it comes nearest. In that state, with one unpaired electron and 80% of the atoms' spin on three S and one Se, it has 2 S at 2.44 to 2.71 Å and 1 Ta at 2.69 Å, where S had 1 S at 2.06 Å and 1 Ta at 2.51 Å, and lies 0.3 Å off the site.", "At a charge of −2, but for the move of the conduction-band bottom to HSE06's, electrons are bound hardly more deeply than in the perfect crystal, if at all, and may lie on the host. So that charge isn't counted. Whether a charge more negative than 0 is stable isn't known, since that turns on an energy that this method can't give.", "These numbers aren't settled, and are only for information. With the Fermi level at the valence-band top, the formation energy came out at 2.38 eV at a charge of −1 and 4.51 eV at −2. Counted from the valence-band top, the runs put the level (0/−2) at 2.19 eV.", "At a charge of +1 the hole is no deeper than so loose a carrier can come out too deep, so it may not be localised at all. An electron that might trap itself beside it wasn't sought. Only the nearest neighbours are listed, so longer bonds may be left out. HSE06 often makes so wide a gap too narrow, by a few tenths of an eV or, in the widest, by over 2 eV, so levels may lie further from one edge or both than is given, and one just inside the true gap may be missed. The edges' error also passes into the formation energies of charged states, and of those with a shallow or localised carrier."]}, "run_times": {"this_property": ["Our DFT code, r²SCAN single point (56 atoms, 12 k-points): 2.0 min on 16 vCPUs (Intel Xeon).", "Our DFT code, HSE06 single point with band energies (56 atoms, 9 k-points, bands at 3 k-points): 20 min on 32 vCPUs (Intel Xeon).", "Our DFT code, r²SCAN single point with band energies (56 atoms, 20 k-points, bands at 4 k-points): 38 s on 16 vCPUs (Intel Xeon).", "Our DFT code, r²SCAN DFPT Γ-point phonons, permittivity and Born charges with their ground state (56 atoms, 15 k-points, further k-points of its own for the field's response): 9.4 min on 16 vCPUs (Intel Xeon).", "pydefect, finite-size charge corrections, 32 runs: 2 to 7 s each on 4 vCPUs, summing to 2.0 min.", "Its runs, timed or not, include those on the perfect crystal, and any on an element, but not those behind its hull of competing phases."]}}